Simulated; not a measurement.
{"series": "Cr adatoms on faces of Ru", "what_changes": "the face", "about": "These values are gathered from the members' own records, and the series may have further members that aren't given here. A pair of members is compared in the methods that have both. The methods disagree on it if two put it in opposite orders, each by more than any stated margin, and it's otherwise too close to tell if one is within that margin. Signs are counted likewise. A percentage is null where the mean size is within the margin. Agreement between methods doesn't show that they're right.", "quantities": [{"quantity": "barrier for hopping, in the easiest direction, in eV", "methods_and_checks": ["Plane-wave PAW in the DFT code. Sites and paths were searched on a learned potential that was corrected to each member's first method, and were converged in every semilocal one, while any hybrid's values are single points. A barrier for hopping is the highest saddle on the lowest route that was found from the adatom's lowest site to a copy of it, less that site's energy. On flat faces, mostly of metals, r²SCAN+rVV10's barriers have a median error of 26% against 87 measurements, which misses our mark of 20%."], "members": [{"member": "Ru(0001)", "note": "Its own record lists a doubt.", "r²SCAN+rVV10": 0.161, "PBEsol": 0.44, "RPBE": 0.207}, {"member": "Ru(10-10)", "note": "Its own record lists a doubt.", "PBEsol": 0.201, "r²SCAN+rVV10": 0.154, "RPBE": 0.15}], "agreement": {"margin": 0.02, "all methods": {"on_each_member's_sign": {"agree": 2, "disagree": 0}, "on_each_pair's_order": {"agree": 0, "disagree": 0, "too_close_to_tell": 1}}, "PBEsol against r²SCAN+rVV10": {"on_each_member's_sign": {"agree": 2, "disagree": 0}, "on_each_pair's_order": {"agree": 0, "disagree": 0, "too_close_to_tell": 1}, "mean_difference": 0.163, "mean_absolute_difference_as_percent_of_the_mean_size": 103.5, "mean_absolute_difference_in_changes_between_members_as_percent_of_their_mean_size": null}, "RPBE against r²SCAN+rVV10": {"on_each_member's_sign": {"agree": 2, "disagree": 0}, "on_each_pair's_order": {"agree": 0, "disagree": 0, "too_close_to_tell": 1}, "mean_difference": 0.021, "mean_absolute_difference_as_percent_of_the_mean_size": 15.9, "mean_absolute_difference_in_changes_between_members_as_percent_of_their_mean_size": null}}}, {"quantity": "adsorption energy, in eV", "methods_and_checks": ["Plane-wave PAW in the DFT code. Sites and paths were searched on a learned potential that was corrected to each member's first method, and were converged in every semilocal one, while any hybrid's values are single points. An adsorption energy is from the clean slab and the free atom, and is negative where the atom binds. Against 26 measured adsorption energies of metal atoms, nearly all on metals, r²SCAN+rVV10's median error is 26% (0.53 eV; always guessing the measured median gives 15%), and it binds too strongly in 21. That misses our mark of 10%."], "members": [{"member": "Ru(0001)", "note": "Its own record lists a doubt.", "r²SCAN+rVV10": -3.201, "PBEsol": -3.794, "RPBE": -2.795}, {"member": "Ru(10-10)", "note": "Its own record lists a doubt.", "PBEsol": -4.115, "r²SCAN+rVV10": -3.643, "RPBE": -3.194}], "agreement": {"margin": 0.02, "all methods": {"on_each_member's_sign": {"agree": 2, "disagree": 0}, "on_each_pair's_order": {"agree": 1, "disagree": 0}}, "PBEsol against r²SCAN+rVV10": {"on_each_member's_sign": {"agree": 2, "disagree": 0}, "on_each_pair's_order": {"agree": 1, "disagree": 0}, "mean_difference": -0.533, "mean_absolute_difference_as_percent_of_the_mean_size": 15.6, "mean_absolute_difference_in_changes_between_members_as_percent_of_their_mean_size": 27.4}, "RPBE against r²SCAN+rVV10": {"on_each_member's_sign": {"agree": 2, "disagree": 0}, "on_each_pair's_order": {"agree": 1, "disagree": 0}, "mean_difference": 0.427, "mean_absolute_difference_as_percent_of_the_mean_size": 12.5, "mean_absolute_difference_in_changes_between_members_as_percent_of_their_mean_size": 9.7}}}]}